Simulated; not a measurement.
{"formula": "Bi4GeS7", "space_group": "Cm", "property": "spin–orbit splittings at the band edges", "method": {"name": "r²SCAN with spin–orbit coupling", "program": "dft", "known_error": "In our tests on 11 semiconductors with no atom heavier than tellurium, r²SCAN's split-off energies were typically 5% under the measured ones (in Carrier and Wei, arXiv:cond-mat/0403409), while its gaps are usually too narrow, and its spin splittings have had only one test against measurement (Sakano et al., arXiv:1205.3005)."}, "notes": ["The bands, and so the gap, were made self-consistent with spin–orbit coupling, with no atom moved.", "Coordinates of k are in the reciprocal axes of the conventional cell.", "The remaining notes are on the crystal's structure and ground state.", "The ground state's two gaps alone don't show whether spin–orbit coupling has inverted the bands.", "Without spin–orbit coupling, the gap in r²SCAN+rVV10 of a compound of Pb, Bi or Po can be far wider than the real one, as it is in PbTe and Bi₂Te₃.", "With spin–orbit coupling a gap in r²SCAN+rVV10 is usually too narrow, unless the bands are inverted, so it needn't be nearer the real one than the gap without."], "caution": "Some of these results are doubtful; see the notes after them.", "values": {"r²SCAN_gap_without_the_coupling_eV": 1.04, "r²SCAN_gap_with_the_coupling_eV": 0.33, "valence_top_at": "near k = (0, 0.18, 0.5)", "conduction_bottom_at": "near k = (1, 0, −0.33)", "valence_spin_splitting_meV": 40, "conduction_spin_splitting_meV": 130, "conduction_spin_splitting_coefficient_α_eV_Å": 0.84}, "structure": {"cell": {"a": 12.954, "b": 3.948, "c": 11.982, "beta": 105.05}, "sites": [["Bi", "2a", 0, 0, 0], ["Bi", "2a", 0.1419, 0, 0.426], ["Bi", "2a", 0.3061, 0, 0.1527], ["Bi", "2a", 0.6611, 0, 0.7484], ["Ge", "2a", 0.8962, 0, 0.5712], ["S", "2a", 0.0243, 0, 0.7722], ["S", "2a", 0.2789, 0, 0.6389], ["S", "2a", 0.3456, 0, 0.9436], ["S", "2a", 0.5272, 0, 0.5316], ["S", "2a", 0.662, 0, 0.0276], ["S", "2a", 0.7525, 0, 0.3532], ["S", "2a", 0.9615, 0, 0.2131]], "relaxed_in": "r²SCAN+rVV10", "starting_structure": "a calculated one from the Alexandria database"}, "ground_state": {"method": "r²SCAN+rVV10", "program": "dft", "energy_above_hull_meV_per_atom": 49, "magnetic_order": "none"}, "notes_on_the_results": {"notes": ["In so narrow a gap the coupling may have inverted the bands, which this calculation doesn't check.", "r²SCAN's gap with the coupling, 0.33 eV, is well under HSE06's with spin–orbit coupling, 0.57, which can make the spin splittings many times too large.", "Without the coupling, neither edge is a threefold level that lies clear of the other bands, so no split-off energy is given.", "Spins at the valence edge: the band's two branches lie 40 meV apart, with their spins along [1 0 0]. The edge is a valley away from the k-points at which time reversal makes them meet, so it has no linear coefficient. Of such points the band comes nearest to the edge at the zone-boundary point k = (1, 0, 0), 15 meV lower, near which its branches part by 2αk, with α of 0.27 eV Å roughly along [0 0 1], 0.22 along [0 1 0], and next to nothing at right angles to both.", "Spins at the conduction edge: the band's two branches lie 129 meV apart. The edge lies 0.091 Å⁻¹ from the zone-boundary point k = (1, 0, −0.5), where time reversal makes them meet, and 34 meV lower than the band there. Near that point they part by 2αk, with a linear coefficient α of 0.84 eV Å roughly along [0 0 1], 0.61 along [0 1 0], and next to nothing at right angles to both. The spins turn the opposite way to k as k goes round the point, in Dresselhaus's pattern. Their component along any one axis makes up at most 68% of their squared length, with each direction of k weighted by its splitting squared. By the same measure, Rashba's pattern makes up 13%.", "The remaining notes are on the crystal's structure and ground state.", "The crystal's relaxation moved far from the starting structure.", "The crystal's strongest bonds, judged by their lengths, formed layers before its relaxation, and now form a three-dimensional network."]}, "run_times": {"this_property": ["r²SCAN single point, 2 runs (12 atoms): 11 s (36 k-points) and 24 s (150 k-points) on 4 vCPUs (AMD EPYC).", "r²SCAN single point with band energies (12 atoms, 36 k-points, bands at 100 k-points): 16 s on 16 vCPUs (AMD EPYC).", "r²SCAN single point with band energies, 2 runs (12 atoms, 36 k-points): 20 s (bands at 40 k-points) and 24 s (bands at 47 k-points) on 4 vCPUs (AMD EPYC).", "r²SCAN+SOC single point with band energies (12 atoms, 36 k-points, with a search for the band edges over many further k-points): 41 s on 16 vCPUs (AMD EPYC).", "Together these used 20 vCPU-minutes."]}}